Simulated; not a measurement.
{"formula": "Sc2Ru5B2Sb", "space_group": "P4/mbm", "property": "Mössbauer parameters", "of": {"nucleus": "99Ru"}, "method": {"name": "r²SCAN", "program": "dft", "known_error": "In our tests its isomer shifts missed 11 measured ones by 0.06 mm/s on average, of a range of 1.9."}, "notes": ["The parameters are for atoms at rest. Velocities are for the γ ray of 89.4 keV. The coupling is eQVzz, for the excited level's tabulated quadrupole moment Q of +231 mb (Stone, IAEA, INDC(NDS)-0833, 2021). A site's number counts its element's sites in the structure's order.", "The isomer shift is against Ru metal, from the density at the nucleus by a straight line that is fitted to the measured shifts of 11 sites. Four of those are complex ions, which we calculated in salts of our own choice. We haven't compared this nucleus's calculated couplings with measured ones.", "Spin–orbit coupling is left out, which can move the gradients at and beside Sb. In our tests it moved some heavy elements' by next to nothing, and Bi's in Bi₂Se₃ by over half.", "Where the asymmetry is near 1, the signs and Vzz's axis say little."], "caution": "Some of these results are doubtful; see the notes after them.", "values": {"sites": {"Ru1": {"isomer_shift_mm_per_s": -0.14, "quadrupole_coupling_mm_per_s": 0.55, "Vzz_1e21_V_per_m2": 7.1, "asymmetry": 0.99}, "Ru2": {"isomer_shift_mm_per_s": -0.37, "quadrupole_coupling_mm_per_s": -0.18, "Vzz_1e21_V_per_m2": -2.26, "asymmetry": 0.57, "Vzz_axis": "at right angles to c"}}, "mean_isomer_shift_mm_per_s": -0.32}, "structure": {"cell": {"a": 9.462, "c": 3.059}, "sites": [["Sc", "4g", 0.1738, 0.6738, 0], ["Ru", "2c", 0, 0.5, 0.5], ["Ru", "8j", 0.0724, 0.2196, 0.5], ["B", "4g", 0.3792, 0.8792, 0], ["Sb", "2a", 0, 0, 0]], "relaxed_in": "r²SCAN", "starting_structure": "a calculated one from the Alexandria database"}, "ground_state": {"method": "r²SCAN", "program": "dft", "energy_above_hull_meV_per_atom": 33, "magnetic_order": "none"}, "notes_on_the_results": {"notes": ["At Ru1 the asymmetry is so near 1 that the quadrupole coupling and Vzz have no sign.", "At Ru2, a coarser mesh of k-points changes the quadrupole coupling by 0.02 mm/s.", "By Löwdin's projections, Ru1's d orbitals hold 7.32 electrons, and dxy + dx²−y² − (dxz + dyz)/2 − dz² is −0.37, with z along the axis of Vzz; Ru2's d orbitals hold 7.48 electrons, and dxy + dx²−y² − (dxz + dyz)/2 − dz² is +0.17, with z along the axis of Vzz. These counts move charge from anions to cations, so they compare only between sites with like neighbours, and to about 0.03 electron. A positive imbalance makes Vzz more positive, but uneven p orbitals, which aren't counted, often outweigh it."]}, "run_times": {"this_property": ["r²SCAN single point with electric field gradients, 2 runs (20 atoms): 12 s (324 k-points) and 25 s (700 k-points) on 16 vCPUs.", "r²SCAN single point (20 atoms, 324 k-points): 17 s on 16 vCPUs (AMD EPYC).", "Together these used 14 vCPU-minutes."]}}